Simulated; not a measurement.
{"material": "amorphous La₂Hf₂O₇", "defect": "Pb in place of Hf", "method": "These results are calculated by density functional theory, in the hybrid HSE06 unless a key names another functional. The film is modelled by 6 periodic cells, with no surface, which were chosen from 8 for a low energy and a wide gap. First the learned potential PET-MAD-S 1.6 quenched them from the melt at about 80 K/ps, with springs to keep hot anions from pairing. r²SCAN then aged each by keeping whichever of over 100 local disturbances lowered it, and r²SCAN+rVV10 relaxed it to zero stress. Plain r²SCAN then relaxed its atoms once more. Each site is a random Hf atom of a cell. The film only relaxes about the defect, and isn't melted or annealed with it, so an impurity that was there during growth may be bonded otherwise. Our plane-wave PAW DFT code relaxed each charge at fixed volume and spin, first in r²SCAN (500 eV) from distorted starts and from the neighbouring charges' structures, and then in HSE06 (450 eV) from the best of those, at Γ. Spin–orbit coupling and zero-point motion are left out. Charged cells have Kumagai and Oba's correction, and vertical levels that of Gake et al., both in our own code, with the film's dielectric constants from perturbation theory in r²SCAN, at Γ in one to three of its cells.", "known_error": "In our tests, mostly on vacancies, H and main-group guests in oxides and nitrides, a site's thermodynamic level in HSE06 moved by 0.05 eV in VASP at the same structures (root mean square), by 0.2 in a cell four times as large, and by 0.2 with 60% more starts, which moved a mean of six sites by 0.1. Most hardly moved, and a few by 1 eV or more. Those starts moved HSE06's vertical levels by 0.4 eV, and formation energies in both HSE06 and r²SCAN by 0.2, apart from two sites in Si₃N₄. Where we compared them, HSE06's gaps of such cells lay from about 1.5 eV under measured ones (SiO₂ and AlN) to about 1 over (Nb₂O₅), so whether a level near an edge is in a real film's gap isn't settled.", "check_against_measurements": "In HSE06, eleven vertical levels in amorphous oxides were 0.9 eV from measured absorption, photoemission and detrapping energies (root mean square), which misses our bar of 0.6, though an absorption also has the attraction that these leave out. The error in a change was 1.2 eV, against 2.1 for predicting none. HSE06's thermodynamic levels in two silicate glasses failed against redox potentials in melts: under 80% of pairs were in order, and changes were worse than predicting none. A melt compensates each charge and these cells don't, and the errors follow the defect's charge, by about 1 eV for each unit.", "definitions": "A level is the Fermi level at which two relaxed charges are equal in energy, whatever barrier lies between them. A vertical level keeps the atoms of its first charge, and has no attraction between electron and hole. Each method's edges are its own highest filled and lowest empty levels of the same cell with nothing added. They can be tail states, and they and the film's own traps can lie on the miscoordinated atoms that a fast quench leaves. U is the level at which a charge gains an electron less that at which it loses one. It is given only at sites where every carrier is on or beside the defect, and the spin on the Pb changes in both steps with no bond between anions made or broken, so its mean needn't be the difference of the mean levels. A carrier counts as spread if under about half of it lies in a sphere of 15 atoms' volume. So small a cell can't hold a shallow, hydrogen-like state. A state with no unpaired electron is spin-restricted. Each method has its own state of each charge, which is the lowest that it found, except that one with a spread carrier has to be 0.7 eV lower to count, and one with a carrier trapped elsewhere 0.5 eV. Charges that weren't tried can be lower, as the film itself can trap further carriers. A bond is any contact within 0.45 Å of the covalent radii's sum that no third atom bridges at over 80°. Formation energies have the Fermi level at the method's own valence edge, and exchange atoms with fcc Pb and hcp Hf. They leave out what the glass itself gained, where undoing the defect shows a gain. If the Pb held all the change, its formal valence would be the charge plus 4. An atom's spin or share is that in its Voronoi cell.", "charges_tried": ["+1", "0", "−1", "−2"], "site": "5 of 6", "place_angstrom": [6.65, 6.74, 0.29], "bonds_of_the_Hf_that_was_there_in_r2scan": "O at 1.96, O at 1.98, O at 2.00, O at 2.04, O at 2.12, O at 2.41 Å", "the_host_cells_atoms_by_number_of_bonds_in_r2scan": {"Hf": {"5": 2, "6": 14, "7": 4}, "La": {"5": 2, "6": 7, "7": 5, "8": 5, "9": 1}, "O": {"3": 24, "4": 44, "5": 2}}, "structure_before_relaxing_made_from_the_r2scan_host": {"lattice_angstrom": [[11.899, -0.365, -0.231], [-0.368, 11.691, 0.046], [-0.236, 0.042, 11.936]], "positions_angstrom": {"Hf1": [4.36, 4.83, 10.42], "Hf2": [-0.36, 4.42, 7.81], "Hf3": [10.73, 1.44, 4.86], "Hf4": [8.72, 1.17, 11.61], "Hf5": [11.74, 10.72, 6.38], "Hf6": [5.4, 2.03, 7.09], "Hf7": [2.79, 7.73, 11.57], "Hf8": [5.61, 8.45, 5.95], "Hf9": [6.0, 10.25, 0.56], "Hf10": [6.5, 5.55, 7.18], "Hf11": [2.76, 11.02, 0.64], "Hf12": [8.7, 8.66, 7.18], "Hf13": [7.12, 3.21, 9.58], "Hf14": [0.74, 11.74, 2.92], "Hf15": [0.23, 8.79, 0.29], "Hf16": [10.09, 6.16, 1.78], "Hf17": [4.62, 1.49, 10.52], "Hf18": [5.5, 7.94, 9.35], "Hf19": [1.85, 5.92, 2.36], "La20": [-0.14, 8.06, 8.84], "La21": [0.71, 4.79, 11.11], "La22": [3.4, 2.8, 1.83], "La23": [7.31, 3.71, 1.19], "La24": [11.99, 7.3, 4.8], "La25": [2.93, 6.33, 7.58], "La26": [9.12, 5.72, 10.31], "La27": [10.98, 2.93, 1.85], "La28": [7.02, 1.03, 3.57], "La29": [3.44, -0.05, 5.24], "La30": [1.87, 1.81, 8.21], "La31": [3.19, 10.28, 8.99], "La32": [7.8, 8.74, 3.3], "La33": [9.36, 0.71, 7.9], "La34": [5.45, 5.25, 4.05], "La35": [9.36, 4.45, 4.96], "La36": [8.66, 9.44, 10.55], "La37": [0.07, 0.48, 10.92], "La38": [1.88, 3.38, 5.0], "La39": [3.7, 8.69, 3.12], "O40": [1.29, 7.78, 7.06], "O41": [9.64, 0.12, 10.1], "O42": [6.62, 1.69, 10.95], "O43": [0.68, 1.42, 6.04], "O44": [7.0, 8.5, 1.05], "O45": [8.78, 3.09, 10.68], "O46": [7.85, 4.75, 8.45], "O47": [10.32, 2.72, 6.73], "O48": [5.09, 5.92, 8.73], "O49": [0.65, 10.6, 4.66], "O50": [2.71, 0.61, 10.42], "O51": [10.71, 8.88, 6.57], "O52": [8.85, 2.06, 4.51], "O53": [3.42, 2.11, 6.47], "O54": [6.28, 10.62, 2.55], "O55": [11.52, 3.2, 4.21], "O56": [5.49, 9.63, 10.47], "O57": [7.5, 9.18, 5.56], "O58": [4.84, 6.54, 6.11], "O59": [4.14, 9.15, 0.79], "O60": [2.59, 5.08, 9.62], "O61": [9.22, 4.46, 2.61], "O62": [2.23, 7.07, 4.05], "O63": [4.69, 6.82, 11.15], "O64": [7.81, 10.96, 0.09], "O65": [1.83, 11.06, 7.26], "O66": [4.22, 9.64, 5.16], "O67": [-0.05, 6.1, 2.98], "O68": [11.06, 9.44, 10.42], "O69": [7.27, 1.94, 8.03], "O70": [8.5, 1.77, 1.54], "O71": [8.41, 5.88, 0.6], "O72": [2.38, 1.5, 3.67], "O73": [8.27, 10.13, 8.27], "O74": [9.85, 11.44, 5.93], "O75": [7.48, 5.72, 5.44], "O76": [6.91, 7.59, 7.59], "O77": [1.32, 3.99, 1.63], "O78": [6.42, 4.71, 10.98], "O79": [11.2, 5.35, 9.08], "O80": [2.66, 5.85, 12.44], "O81": [10.92, 1.37, 0.15], "O82": [5.02, 3.19, 9.2], "O83": [7.24, 7.44, 10.39], "O84": [5.66, 3.89, 6.37], "O85": [4.77, 9.0, 7.75], "O86": [11.01, 5.53, 6.2], "O87": [10.32, 7.76, 0.46], "O88": [5.79, 7.75, 3.93], "O89": [1.85, 9.72, 11.23], "O90": [11.32, 0.68, 3.07], "O91": [0.34, 10.52, 1.32], "O92": [1.78, 7.91, 1.48], "O93": [3.21, 4.65, 3.4], "O94": [5.77, 2.87, 2.82], "O95": [1.49, 4.3, 7.12], "O96": [9.46, 7.66, 8.78], "O97": [2.02, 0.97, 1.05], "O98": [0.25, 3.07, 9.37], "O99": [-0.05, 0.22, 8.43], "O100": [5.94, 5.64, 1.81], "O101": [0.79, 7.34, 10.96], "O102": [4.95, 0.15, 0.26], "O103": [3.96, 3.14, 11.55], "O104": [9.7, 7.32, 3.42], "O105": [10.92, 4.94, 0.22], "O106": [3.21, 7.97, 9.54], "O107": [2.75, 10.79, 2.68], "O108": [4.66, 0.71, 8.61], "O109": [5.71, 0.85, 5.55], "Pb110": [6.65, 6.74, 0.29]}}, "gap_in_hse06_ev": 5.45, "gap_in_r2scan_ev": 4.37, "levels": [{"charges": "+1/0", "above_valence_edge_in_hse06_ev": 0.77, "below_conduction_edge_in_hse06_ev": 4.68, "above_valence_edge_in_r2scan_ev": 0.07, "notes_on_hse06": ["Here a carrier lies mainly on the film's atoms beyond the defect's first neighbours at charge +1, in a trap that the film has anyway or that the defect made."]}, {"charges": "0/−1", "above_valence_edge_in_hse06_ev": 3.36, "below_conduction_edge_in_hse06_ev": 2.09, "above_valence_edge_in_r2scan_ev": 2.45}, {"charges": "−1/−2", "above_valence_edge_in_hse06_ev": 1.86, "below_conduction_edge_in_hse06_ev": 3.59, "above_valence_edge_in_r2scan_ev": 1.21}, {"charges": "0/−2", "above_valence_edge_in_hse06_ev": 2.61, "below_conduction_edge_in_hse06_ev": 2.84, "above_valence_edge_in_r2scan_ev": 1.83}], "vertical_levels": [{"from_charge": "0", "to_charge": "−1", "above_valence_edge_in_hse06_ev": 5.02, "below_conduction_edge_in_hse06_ev": 0.43}, {"from_charge": "−1", "to_charge": "0", "above_valence_edge_in_hse06_ev": 1.7, "below_conduction_edge_in_hse06_ev": 3.75}, {"from_charge": "−1", "to_charge": "−2", "above_valence_edge_in_hse06_ev": 4.0, "below_conduction_edge_in_hse06_ev": 1.45}, {"from_charge": "−2", "to_charge": "−1", "above_valence_edge_in_hse06_ev": 0.71, "below_conduction_edge_in_hse06_ev": 4.74}], "u_by_charge_in_hse06_ev": {"−1": -1.5}, "states_in_hse06": [{"charge": "+1", "unpaired_electrons": 1, "carriers": "some trapped elsewhere in the film", "lowest_of_the_charges_tried_at_fermi_levels": "below 0.77 eV", "formation_energy_in_r2scan_ev": 8.69, "correction_included_in_hse06_ev": 0.02, "bonds_of_the_added_Pb": "O at 2.04, O at 2.05, O at 2.09, O at 2.10, O at 2.14, O at 2.55 Å", "atoms_with_most_spin": [{"atom": "O105", "spin": 0.83, "from_the_added_atom_angstrom": 4.5, "bonds": "Hf at 2.28, La at 2.56, La at 2.58, La at 2.75 Å"}], "other_minima": [{"uncorrected_energy_over_this_in_hse06_ev": 0.29, "unpaired_electrons": 1}, {"uncorrected_energy_over_this_in_hse06_ev": 0.55, "unpaired_electrons": 1, "carriers": "on or beside the defect"}], "unpaired_electrons_tried_in_either_method": [1], "starts": {"HSE06": 4, "r²SCAN": 14}, "largest_force_ev_per_angstrom": 0.01, "relaxed_positions_of_atoms_that_moved_over_0.15_angstrom": {"Hf16": [10.01, 6.23, 1.9], "La26": [9.04, 5.73, 10.12], "O44": [7.18, 8.61, 1.03], "O45": [8.84, 3.04, 10.53], "O71": [8.56, 5.76, 0.47], "O77": [1.19, 4.07, 1.51]}}, {"charge": "0", "unpaired_electrons": 0, "lowest_of_the_charges_tried_at_fermi_levels": "above 0.77 eV and below 2.61 eV", "formation_energy_in_r2scan_ev": 8.77, "bonds_of_the_added_Pb": "O at 2.03, O at 2.05, O at 2.06, O at 2.08, O at 2.16 Å", "unpaired_electrons_tried_in_either_method": [0], "starts": {"HSE06": 1, "r²SCAN": 10}, "largest_force_ev_per_angstrom": 0.016, "relaxed_positions_of_atoms_that_moved_over_0.15_angstrom": {"O44": [7.13, 8.62, 1.07]}}, {"charge": "−1", "unpaired_electrons": 1, "carriers": "on or beside the defect", "formation_energy_in_r2scan_ev": 11.22, "correction_included_in_hse06_ev": 0.1, "bonds_of_the_added_Pb": "O at 2.13, O at 2.18, O at 2.18, O at 2.21, O at 2.42 Å", "atoms_with_most_spin": [{"atom": "Pb110", "spin": 0.29}, {"atom": "O44", "spin": 0.23, "from_the_added_atom_angstrom": 2.2, "bonds": "Hf at 2.08, Pb at 2.18, La at 2.39, La at 2.71 Å"}, {"atom": "O100", "spin": 0.21, "from_the_added_atom_angstrom": 2.2, "bonds": "Pb at 2.18, La at 2.24, La at 2.36 Å"}], "other_minima": [{"uncorrected_energy_over_this_in_hse06_ev": 0.17, "unpaired_electrons": 1}], "unpaired_electrons_tried_in_either_method": [1], "starts": {"HSE06": 2, "r²SCAN": 12}, "largest_force_ev_per_angstrom": 0.008, "relaxed_positions_of_atoms_that_moved_over_0.15_angstrom": {"Hf1": [4.49, 4.8, 10.34], "Hf4": [8.86, 1.25, 11.49], "Hf11": [2.89, 10.93, 0.8], "Hf13": [7.22, 3.14, 9.39], "La23": [7.19, 3.72, 1.06], "La26": [8.97, 5.8, 10.29], "La33": [9.49, 0.77, 8.04], "La37": [0.21, 0.43, 11.0], "O41": [9.85, 0.0, 10.18], "O44": [7.55, 8.88, 0.98], "O45": [9.02, 2.75, 10.08], "O50": [2.73, 0.81, 10.26], "O59": [4.24, 9.12, 0.91], "O64": [7.74, 11.16, -0.12], "O69": [7.3, 1.88, 7.83], "O70": [8.63, 1.95, 1.37], "O78": [6.6, 4.6, 10.76], "O81": [11.06, 1.45, 0.11], "O100": [5.74, 5.39, 1.88], "O103": [4.19, 3.17, 11.59], "O105": [10.77, 4.87, 0.15], "O108": [4.83, 0.62, 8.6], "Pb110": [6.51, 6.99, 0.62]}}, {"charge": "−2", "unpaired_electrons": 0, "carriers": "on or beside the defect", "lowest_of_the_charges_tried_at_fermi_levels": "above 2.61 eV", "formation_energy_in_r2scan_ev": 12.43, "correction_included_in_hse06_ev": 0.32, "bonds_of_the_added_Pb": "O at 2.10, O at 2.17, O at 2.29 Å", "unpaired_electrons_tried_in_either_method": [0, 2], "starts": {"HSE06": 1, "r²SCAN": 21}, "largest_force_ev_per_angstrom": 0.016, "relaxed_positions_of_atoms_that_moved_over_0.15_angstrom": {"Hf2": [-0.51, 4.47, 7.75], "Hf11": [2.79, 10.92, 0.79], "Hf18": [5.6, 7.91, 9.47], "Hf19": [1.99, 5.95, 2.49], "La23": [7.43, 3.74, 1.02], "La26": [8.97, 5.81, 10.3], "La28": [6.89, 1.18, 3.5], "La30": [1.81, 1.95, 8.31], "La32": [7.86, 8.96, 3.32], "La34": [5.24, 5.34, 4.04], "La35": [9.24, 4.34, 4.86], "La38": [1.8, 3.26, 5.07], "O40": [1.21, 7.55, 7.08], "O50": [2.64, 0.77, 10.27], "O53": [3.32, 2.01, 6.56], "O54": [6.35, 10.8, 2.54], "O56": [5.35, 9.68, 10.52], "O60": [2.67, 4.64, 9.35], "O62": [2.09, 7.07, 4.19], "O63": [4.85, 6.93, 11.21], "O65": [1.81, 10.91, 7.3], "O75": [7.31, 5.45, 5.34], "O76": [7.03, 7.49, 7.46], "O77": [1.43, 4.1, 1.52], "O78": [6.36, 4.57, 10.9], "O80": [2.8, 5.66, 11.79], "O83": [7.37, 7.61, 10.27], "O84": [5.38, 3.93, 6.46], "O85": [4.91, 8.99, 7.84], "O86": [10.78, 5.51, 6.11], "O88": [5.94, 7.82, 3.95], "O91": [0.46, 10.43, 1.37], "O92": [1.82, 7.76, 1.39], "O93": [3.08, 4.43, 3.58], "O94": [5.78, 3.19, 2.69], "O95": [1.32, 4.36, 7.04], "O98": [0.09, 3.15, 9.31], "O100": [4.0, 6.49, 2.3], "O109": [5.6, 0.96, 5.46], "Pb110": [6.29, 6.66, 1.07]}}]}